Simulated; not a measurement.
{"material": "amorphous Zn₀.₈Ta₀.₂O₁.₃ on monolayer WS₂", "family": "amorphous insulators on monolayer channels", "design": {"channel": "WS2", "host": "Zn", "guest": "Ta", "share": 0.2, "nitrogen": 0}, "what": "one periodic stack of amorphous Zn₀.₈Ta₀.₂O₁.₃ and monolayer WS₂, with two interfaces", "formula": "Ta12W12Zn48H8O82S24", "method": "A stack is periodic, with one perfect trigonal prismatic sheet of 12 formula units between the two faces of a film of the insulator. The film was melted and quenched alone by the learned potential PET-MAD, with every mass set to 25 u, and four hydrogens on each face, which extra anions balance (two H₂O in an oxide). Restraints kept it within 21 Å, the anions apart, and each hydrogen on an anion near its face. That potential, with D3's dispersion, laid the sheet on the film and set the stack's height. Then r²SCAN+rVV10 relaxed its atoms for up to about eight steps at Γ, and r²SCAN at one other k-point lined up the sheet and the film's middle by the potentials at their atoms. The insulator's edges are medians over 6 cells of the glass alone, which PET-MAD quenched and r²SCAN relaxed. They are from PBE0 with 1/ε∞ of exact exchange, in one snapshot of PET-MAD's zero-point and 300 K vibrations. The sheet is cut from the 2H crystal, as r²SCAN+rVV10 relaxes that. Its edges are the free sheet's in HSE06, each moved as spin–orbit coupling moves r²SCAN's. The code is our DFT code, but for the crystal, the spin–orbit shifts and the glass's ε∞, which are VASP's.", "check_against_measurements": {"summary": "This method failed its check, against 20 barriers for holes by photoemission on MoS₂ and WS₂ of one or more layers. A change of insulator was 1.31 eV off (root mean square), where 0.5 was allowed and predicting no change gives 1.28. The values were 1.0 eV off, and the worst, one each of TiO₂ and ZnO, 2.5 eV. Three changes of channel on silica were 0.95 eV off, against 0.57. Six conduction edges by internal photoemission were from 0.4 eV too low to 1.4 eV too high. These figures are from before hydrogen was tethered to the anions in the melt. The channel's gap, which the barrier for electrons subtracts, is unchecked, as are the density, the permittivity and the bonds.", "properties": {}}, "caveats": ["The barriers rest on the dipoles of the film's faces, which the potential and the assumed amount of hydrogen set, and the standard errors leave that out. The potential feels no long-range field, and nothing keeps a film unpolarised. So a stack's barriers are for the film's middle, between faces whose own can differ by 2 eV. An insulator that is grown on a sheet may meet it quite differently, and its screening of the sheet's gap isn't included.", "A stack has a gap if r²SCAN gives it over 0.3 eV at its one k-point. The others are averaged in, and the mean is unsound if they are the majority.", "By our own rule, a cell is partly crystallised if its cations' strongest Bragg peak is over half a perfect crystal's. Glassy ones have 0.15 to 0.4 of it, and some lie between.", "The hybrid's gaps of these glasses can miss those of real films by about 2 eV either way. Silica's is 9.9 eV against a measured 8.9 (Afanas'ev and Stesmans, 2000).", "The quick quench leaves defects in some films, such as molecules of water, or silicon with under four anions."], "this_stack": {"electron_barrier_ev": 0.528, "hole_barrier_ev": 1.647, "r2scan_gap_at_one_k_point_ev": 2.368}, "mean_of_all_stacks": {"electron_barrier_ev": 0.797, "hole_barrier_ev": 1.379, "percent_with_a_gap": 100.0}, "partly_crystallised": false, "strongest_bragg_peak_of_the_cations": 0.26, "closest_pair_across_without_hydrogen": {"atoms": "S–Zn", "angstrom": 2.92}, "hydrogens_on_no_anion": 0, "quench_ps": 16.2, "structure_from_learned_potential": {"lattice_angstrom": [[10.97, 0.0, 0.0], [-5.485, 9.5, 0.0], [0.0, 0.0, 25.384]], "sites_fractional": [["W", 0.1536, 0.6808, 0.0559], ["S", 0.8191, 0.3469, 0.9945], ["S", 0.8197, 0.3483, 0.1173], ["W", 0.3196, 0.0129, 0.056], ["S", 0.9871, 0.6803, 0.9938], ["S", 0.987, 0.6814, 0.1173], ["W", 0.1538, 0.1805, 0.0543], ["S", 0.8207, 0.8475, 0.9933], ["S", 0.8206, 0.8498, 0.1161], ["W", 0.3202, 0.5139, 0.0561], ["S", 0.9863, 0.1825, 0.993], ["S", 0.988, 0.1805, 0.116], ["W", 0.4873, 0.8483, 0.0564], ["S", 0.1529, 0.5137, 0.9947], ["S", 0.1531, 0.5139, 0.1175], ["W", 0.4878, 0.3482, 0.0556], ["S", 0.1539, 0.0128, 0.9936], ["S", 0.1524, 0.0142, 0.1168], ["W", 0.6548, 0.681, 0.0556], ["S", 0.3216, 0.3493, 0.9936], ["S", 0.3198, 0.3456, 0.116], ["W", 0.8202, 0.0147, 0.0546], ["S", 0.4887, 0.6824, 0.9954], ["S", 0.4873, 0.6804, 0.1177], ["W", 0.6535, 0.1808, 0.0563], ["S", 0.3211, 0.8471, 0.9942], ["S", 0.32, 0.8471, 0.1177], ["W", 0.8201, 0.5146, 0.0558], ["S", 0.4862, 0.1802, 0.9952], ["S", 0.4867, 0.181, 0.1176], ["W", 0.9869, 0.8472, 0.0552], ["S", 0.6542, 0.5144, 0.9938], ["S", 0.6541, 0.5152, 0.1174], ["W", 0.9863, 0.3476, 0.0558], ["S", 0.6525, 0.0149, 0.9942], ["S", 0.6558, 0.0153, 0.1175], ["O", 0.8844, 0.775, 0.8509], ["Zn", 0.6154, 0.0188, 0.8637], ["O", 0.0864, 0.1435, 0.3798], ["Zn", 0.1936, 0.5074, 0.468], ["O", 0.594, 0.6574, 0.2547], ["O", 0.9126, 0.3004, 0.4124], ["O", 0.3356, 0.5926, 0.8902], ["O", 0.4425, 0.4404, 0.3301], ["Zn", 0.631, 0.7842, 0.7447], ["O", 0.3779, 0.575, 0.5011], ["O", 0.1165, 0.6272, 0.4901], ["O", 0.8329, 0.3583, 0.3255], ["Ta", 0.2466, 0.7659, 0.3141], ["Zn", 0.2123, 0.7619, 0.4335], ["Ta", 0.7783, 0.3228, 0.2551], ["O", 0.013, 0.1635, 0.6269], ["Zn", 0.7287, 0.5272, 0.475], ["Zn", 0.9276, 0.655, 0.3668], ["O", 0.7883, 0.1604, 0.8202], ["O", 0.8049, 0.4928, 0.4107], ["O", 0.9603, 0.4925, 0.2334], ["O", 0.3257, 0.2767, 0.7746], ["O", 0.22, 0.1289, 0.6578], ["Zn", 0.2384, 0.3356, 0.3521], ["O", 0.5634, 0.636, 0.8021], ["Ta", 0.3999, 0.9109, 0.7598], ["Zn", 0.7221, 0.6028, 0.8116], ["Zn", 0.4575, 0.588, 0.428], ["O", 0.1469, 0.7953, 0.2646], ["O", 0.3681, 0.4704, 0.6937], ["O", 0.5246, 0.1037, 0.7639], ["O", 0.9332, 0.8127, 0.5628], ["O", 0.0303, 0.6559, 0.5833], ["Ta", 0.1819, 0.0204, 0.3833], ["O", 0.783, 0.4407, 0.535], ["O", 0.2111, 0.8825, 0.7633], ["Zn", 0.7961, 0.7995, 0.2811], ["Zn", 0.3881, 0.4866, 0.7746], ["O", 0.8068, 0.733, 0.4735], ["O", 0.044, 0.214, 0.7398], ["O", 0.2815, 0.3128, 0.5679], ["O", 0.6737, 0.4063, 0.8064], ["O", 0.8619, 0.2519, 0.5601], ["Zn", 0.7913, 0.0939, 0.6183], ["O", 0.8014, 0.92, 0.5995], ["O", 0.3822, 0.9731, 0.6784], ["O", 0.5232, 0.4483, 0.4594], ["O", 0.6366, 0.2595, 0.4632], ["Zn", 0.2252, 0.2721, 0.7019], ["Zn", 0.0358, 0.5837, 0.6516], ["Zn", 0.7807, 0.4424, 0.731], ["Zn", 0.4417, 0.2396, 0.4845], ["O", 0.7974, 0.9537, 0.7667], ["O", 0.7972, 0.9622, 0.309], ["Zn", 0.5792, 0.1582, 0.6806], ["Ta", 0.8252, 0.8821, 0.5173], ["Zn", 0.6316, 0.7429, 0.6194], ["O", 0.1395, 0.8839, 0.47], ["O", 0.5772, 0.3317, 0.6979], ["O", 0.4626, 0.795, 0.7275], ["O", 0.2655, 0.6151, 0.2892], ["Zn", 0.155, 0.2338, 0.8107], ["Zn", 0.9536, 0.2326, 0.8787], ["Zn", 0.6386, 0.9899, 0.313], ["Zn", 0.4971, 0.2693, 0.7733], ["Zn", 0.1475, 0.5323, 0.8623], ["O", 0.9022, 0.7987, 0.2194], ["O", 0.6368, 0.0554, 0.5018], ["O", 0.657, 0.0667, 0.3908], ["Zn", 0.0916, 0.4549, 0.7477], ["O", 0.3175, 0.1667, 0.4284], ["Zn", 0.2034, 0.9655, 0.696], ["Zn", 0.4556, 0.1025, 0.3079], ["Zn", 0.4148, 0.742, 0.5356], ["O", 0.6169, 0.183, 0.8861], ["O", 0.0008, 0.0648, 0.5358], ["Zn", 0.6182, 0.489, 0.2903], ["Zn", 0.8463, 0.9365, 0.8426], ["O", 0.0186, 0.1139, 0.8593], ["O", 0.8101, 0.6363, 0.3069], ["Zn", 0.0609, 0.443, 0.3641], ["Zn", 0.8006, 0.5806, 0.5899], ["O", 0.9549, 0.3998, 0.8809], ["Ta", 0.6071, 0.9254, 0.4439], ["O", 0.2536, 0.8929, 0.3754], ["O", 0.8908, 0.3507, 0.7435], ["O", 0.3207, 0.8523, 0.552], ["O", 0.4989, 0.2287, 0.5531], ["O", 0.2594, 0.4887, 0.3989], ["Zn", 0.0398, 0.7494, 0.8051], ["Zn", 0.4702, 0.3412, 0.3893], ["Ta", 0.0244, 0.993, 0.6104], ["O", 0.8334, 0.988, 0.4518], ["Zn", 0.9512, 0.661, 0.2456], ["Zn", 0.3974, 0.5527, 0.2782], ["O", 0.1705, 0.6012, 0.6979], ["Zn", 0.3474, 0.1843, 0.5988], ["O", 0.6311, 0.1329, 0.2678], ["Ta", 0.6769, 0.219, 0.5389], ["O", 0.4145, 0.8239, 0.448], ["O", 0.46, 0.7502, 0.6134], ["Zn", 0.9585, 0.1335, 0.319], ["O", 0.6117, 0.771, 0.4032], ["O", 0.6059, 0.5576, 0.5912], ["O", 0.0811, 0.3256, 0.3095], ["Zn", 0.9846, 0.4829, 0.5409], ["Zn", 0.4575, 0.4817, 0.5389], ["O", 0.7336, 0.1028, 0.6908], ["O", 0.6104, 0.1072, 0.6047], ["Zn", 0.3489, 0.6346, 0.6727], ["O", 0.6653, 0.6844, 0.6886], ["Zn", 0.9839, 0.1781, 0.437], ["O", 0.0966, 0.6336, 0.3662], ["O", 0.0022, 0.8834, 0.6711], ["O", 0.1393, 0.7059, 0.8563], ["O", 0.8834, 0.2353, 0.2203], ["O", 0.8793, 0.6454, 0.7625], ["Zn", 0.5464, 0.4788, 0.6679], ["Ta", 0.1374, 0.8168, 0.5375], ["Ta", 0.0966, 0.2862, 0.563], ["Ta", 0.8493, 0.1482, 0.7506], ["O", 0.2024, 0.4447, 0.8032], ["O", 0.4324, 0.8699, 0.8287], ["O", 0.1864, 0.9886, 0.5774], ["Zn", 0.4379, 0.9174, 0.6161], ["O", 0.1206, 0.4548, 0.587], ["O", 0.8457, 0.5454, 0.6606], ["Zn", 0.5074, 0.7282, 0.8578], ["O", 0.4375, 0.9072, 0.3084], ["Zn", 0.8518, 0.712, 0.6967], ["Zn", 0.7746, 0.337, 0.8466], ["Ta", 0.7382, 0.2973, 0.3974], ["O", 0.6756, 0.8883, 0.88], ["O", 0.6586, 0.39, 0.2379], ["Zn", 0.8093, 0.8266, 0.4006], ["O", 0.6311, 0.8243, 0.5144], ["O", 0.2726, 0.4439, 0.2201], ["O", 0.0893, 0.3126, 0.4901], ["O", 0.2747, 0.1009, 0.321], ["O", 0.5702, 0.2591, 0.3568], ["Zn", 0.103, 0.4401, 0.2439], ["O", 0.9852, 0.8605, 0.3746], ["H", 0.5956, 0.657, 0.2166], ["H", 0.8349, 0.1367, 0.2134], ["H", 0.2687, 0.3624, 0.2045], ["H", 0.9866, 0.8833, 0.2093], ["H", 0.5576, 0.1866, 0.9132], ["H", 0.8956, 0.7662, 0.8882], ["H", 0.3443, 0.6095, 0.9275], ["H", 0.2376, 0.7793, 0.856]]}, "structure_after_r2scan": {"lattice_angstrom": [[10.97, 0.0, 0.0], [-5.485, 9.5, 0.0], [0.0, 0.0, 25.384]], "sites_fractional": [["W", 0.145, 0.6899, 0.055], ["S", 0.81, 0.3563, 0.9932], ["S", 0.8109, 0.357, 0.1168], ["W", 0.3109, 0.0227, 0.0549], ["S", 0.978, 0.6894, 0.9929], ["S", 0.9783, 0.6902, 0.1165], ["W", 0.145, 0.1893, 0.0531], ["S", 0.8117, 0.8562, 0.9922], ["S", 0.8116, 0.8585, 0.116], ["W", 0.3111, 0.5228, 0.0551], ["S", 0.9769, 0.1909, 0.9919], ["S", 0.9795, 0.1893, 0.115], ["W", 0.4784, 0.8577, 0.0557], ["S", 0.1441, 0.5232, 0.9933], ["S", 0.1443, 0.5227, 0.1169], ["W", 0.4785, 0.3569, 0.0544], ["S", 0.1449, 0.0216, 0.9921], ["S", 0.1441, 0.024, 0.1162], ["W", 0.6463, 0.6906, 0.0549], ["S", 0.3125, 0.3577, 0.9921], ["S", 0.3109, 0.3543, 0.1152], ["W", 0.8108, 0.0229, 0.0538], ["S", 0.4806, 0.6927, 0.9947], ["S", 0.4783, 0.6893, 0.1172], ["W", 0.6445, 0.1901, 0.0552], ["S", 0.3121, 0.8564, 0.9932], ["S", 0.3108, 0.8567, 0.1172], ["W", 0.8111, 0.5232, 0.0549], ["S", 0.4776, 0.1894, 0.9934], ["S", 0.4774, 0.1902, 0.1169], ["W", 0.9778, 0.8567, 0.0545], ["S", 0.6456, 0.524, 0.9927], ["S", 0.6446, 0.5233, 0.1168], ["W", 0.9772, 0.3569, 0.0547], ["S", 0.6433, 0.0234, 0.9932], ["S", 0.6465, 0.0241, 0.1171], ["O", 0.8865, 0.767, 0.8513], ["Zn", 0.6174, 0.0137, 0.8625], ["O", 0.09, 0.1476, 0.3801], ["Zn", 0.2021, 0.5117, 0.4681], ["O", 0.5936, 0.6612, 0.2551], ["O", 0.9133, 0.2999, 0.4114], ["O", 0.3391, 0.5803, 0.8888], ["O", 0.4424, 0.4412, 0.3293], ["Zn", 0.6352, 0.7763, 0.7452], ["O", 0.3837, 0.575, 0.5025], ["O", 0.1186, 0.6245, 0.4892], ["O", 0.8362, 0.3648, 0.3253], ["Ta", 0.2472, 0.77, 0.3133], ["Zn", 0.2163, 0.7655, 0.4337], ["Ta", 0.7804, 0.3304, 0.2548], ["O", 0.0158, 0.1619, 0.6278], ["Zn", 0.7319, 0.5311, 0.4751], ["Zn", 0.9285, 0.6557, 0.367], ["O", 0.7935, 0.154, 0.8209], ["O", 0.8064, 0.4929, 0.4113], ["O", 0.9614, 0.4986, 0.2326], ["O", 0.3288, 0.2716, 0.776], ["O", 0.2243, 0.1267, 0.6588], ["Zn", 0.2396, 0.3407, 0.3526], ["O", 0.5671, 0.6297, 0.803], ["Ta", 0.4018, 0.9053, 0.7605], ["Zn", 0.7256, 0.5957, 0.8121], ["Zn", 0.4635, 0.5902, 0.4291], ["O", 0.1469, 0.8016, 0.2648], ["O", 0.3731, 0.4674, 0.6954], ["O", 0.5281, 0.0979, 0.7653], ["O", 0.9417, 0.8196, 0.5625], ["O", 0.02, 0.6467, 0.5802], ["Ta", 0.1864, 0.0251, 0.3802], ["O", 0.7796, 0.4336, 0.533], ["O", 0.213, 0.8775, 0.7644], ["Zn", 0.7976, 0.8039, 0.2818], ["Zn", 0.3899, 0.4811, 0.777], ["O", 0.8113, 0.7357, 0.4739], ["O", 0.0456, 0.2003, 0.7408], ["O", 0.2819, 0.3156, 0.5698], ["O", 0.6754, 0.398, 0.8086], ["O", 0.8575, 0.2479, 0.5611], ["Zn", 0.7912, 0.0913, 0.6183], ["O", 0.8048, 0.9185, 0.5997], ["O", 0.3849, 0.9682, 0.68], ["O", 0.5256, 0.4484, 0.4589], ["O", 0.6349, 0.2544, 0.4621], ["Zn", 0.2287, 0.2693, 0.7035], ["Zn", 0.0414, 0.5583, 0.6444], ["Zn", 0.7858, 0.4344, 0.7321], ["Zn", 0.4439, 0.2375, 0.4827], ["O", 0.799, 0.9466, 0.7679], ["O", 0.7985, 0.9666, 0.3085], ["Zn", 0.581, 0.1534, 0.6812], ["Ta", 0.8303, 0.8854, 0.5179], ["Zn", 0.639, 0.7387, 0.6208], ["O", 0.1393, 0.8782, 0.4714], ["O", 0.5814, 0.3274, 0.6992], ["O", 0.4675, 0.7906, 0.729], ["O", 0.2645, 0.6185, 0.2878], ["Zn", 0.156, 0.2245, 0.8116], ["Zn", 0.9556, 0.2242, 0.8789], ["Zn", 0.6389, 0.9919, 0.3116], ["Zn", 0.4997, 0.2641, 0.7736], ["Zn", 0.1495, 0.5226, 0.8629], ["O", 0.9042, 0.8049, 0.2197], ["O", 0.635, 0.0515, 0.5016], ["O", 0.6578, 0.0666, 0.3902], ["Zn", 0.0966, 0.4558, 0.7475], ["O", 0.3208, 0.1683, 0.4262], ["Zn", 0.2065, 0.962, 0.6972], ["Zn", 0.4596, 0.1058, 0.3061], ["Zn", 0.4234, 0.7443, 0.5364], ["O", 0.6238, 0.1774, 0.8911], ["O", 0.004, 0.0708, 0.5366], ["Zn", 0.6185, 0.4939, 0.2892], ["Zn", 0.8484, 0.9295, 0.8439], ["O", 0.0227, 0.1056, 0.8616], ["O", 0.8101, 0.6401, 0.3077], ["Zn", 0.0613, 0.447, 0.3643], ["Zn", 0.7946, 0.5582, 0.5925], ["O", 0.9569, 0.3915, 0.883], ["Ta", 0.6102, 0.9253, 0.443], ["O", 0.2603, 0.8983, 0.3755], ["O", 0.8961, 0.3431, 0.7446], ["O", 0.3194, 0.8442, 0.5544], ["O", 0.4981, 0.2292, 0.5525], ["O", 0.2659, 0.4945, 0.399], ["Zn", 0.0423, 0.7421, 0.8057], ["Zn", 0.4759, 0.3468, 0.3883], ["Ta", 0.0286, 0.9913, 0.6118], ["O", 0.8371, 0.991, 0.4523], ["Zn", 0.9514, 0.6659, 0.246], ["Zn", 0.3959, 0.5553, 0.2778], ["O", 0.175, 0.5994, 0.6969], ["Zn", 0.3488, 0.183, 0.599], ["O", 0.6368, 0.1389, 0.2669], ["Ta", 0.6734, 0.214, 0.5386], ["O", 0.4175, 0.8208, 0.4475], ["O", 0.4671, 0.7468, 0.6143], ["Zn", 0.9581, 0.1368, 0.3215], ["O", 0.6172, 0.7716, 0.4031], ["O", 0.6089, 0.5505, 0.5925], ["O", 0.0813, 0.3286, 0.3101], ["Zn", 0.981, 0.4764, 0.5358], ["Zn", 0.4612, 0.4798, 0.54], ["O", 0.7358, 0.0974, 0.691], ["O", 0.6069, 0.1041, 0.6049], ["Zn", 0.3554, 0.6326, 0.6742], ["O", 0.6753, 0.6792, 0.6893], ["Zn", 0.9881, 0.1818, 0.4384], ["O", 0.0994, 0.638, 0.3659], ["O", 0.0046, 0.88, 0.6715], ["O", 0.1416, 0.6961, 0.8564], ["O", 0.8871, 0.2461, 0.2185], ["O", 0.8822, 0.6359, 0.7628], ["Zn", 0.5494, 0.4746, 0.6703], ["Ta", 0.137, 0.8131, 0.5387], ["Ta", 0.0966, 0.2859, 0.5647], ["Ta", 0.8531, 0.141, 0.7507], ["O", 0.2013, 0.4354, 0.8028], ["O", 0.4332, 0.8644, 0.8298], ["O", 0.1905, 0.9884, 0.5779], ["Zn", 0.4388, 0.911, 0.6175], ["O", 0.1088, 0.4498, 0.5911], ["O", 0.854, 0.5311, 0.661], ["Zn", 0.5109, 0.7234, 0.8588], ["O", 0.4382, 0.9104, 0.3056], ["Zn", 0.8622, 0.7006, 0.6952], ["Zn", 0.7781, 0.329, 0.8474], ["Ta", 0.7387, 0.2973, 0.3966], ["O", 0.6777, 0.8836, 0.8815], ["O", 0.6606, 0.3964, 0.2364], ["Zn", 0.8154, 0.8292, 0.4015], ["O", 0.6354, 0.8251, 0.5145], ["O", 0.2694, 0.438, 0.2205], ["O", 0.088, 0.3181, 0.4921], ["O", 0.2764, 0.1015, 0.3175], ["O", 0.5724, 0.2611, 0.3556], ["Zn", 0.1006, 0.4397, 0.244], ["O", 0.9902, 0.8641, 0.374], ["H", 0.5975, 0.6627, 0.217], ["H", 0.8409, 0.1449, 0.2166], ["H", 0.2587, 0.3464, 0.2153], ["H", 0.9914, 0.89, 0.2121], ["H", 0.5373, 0.1789, 0.8944], ["H", 0.8998, 0.758, 0.8885], ["H", 0.3489, 0.5846, 0.9265], ["H", 0.2398, 0.7706, 0.8563]]}, "definitions": "The barrier for holes is the channel's valence edge less the insulator's, and that for electrons is the insulator's conduction edge less the channel's. By our own rule, the glass's valence edge passes over one filled level for every 20 anions, which in oxides usually puts it 0.2 to 0.7 eV under the highest, and with nitrogen can put it further. Its conduction edge passes over up to as many empty levels that are spread over fewer than ten atoms.", "run_times": ["r²SCAN and HSE06 on the channel in our DFT code, 2 runs (3 to 12 atoms): 22 to 28 s each on 16 vCPUs (AMD EPYC, Intel Xeon).", "melt, quench and vibrations of the glass with PET-MAD, 6 runs (115 atoms): 2,824 to 3,117 s each on 4 vCPUs (AMD EPYC).", "r²SCAN relaxation of the glass in our DFT code, 6 runs (115 atoms): 147 to 1,244 s each on 16 vCPUs (AMD EPYC, Intel Xeon).", "levels of the glass in our DFT code, once with HSE06 and twice with dielectric-dependent PBE0, 6 runs (115 atoms): 307 to 850 s each on 16 vCPUs (AMD EPYC, Intel Xeon).", "melt and quench of the film with PET-MAD, 16 runs (150 atoms): 2,291 to 3,642 s each on 4 vCPUs (AMD EPYC).", "relaxation of the sheet on the film with PET-MAD and D3, 16 runs (186 atoms): 314 to 884 s each on 4 vCPUs (AMD EPYC, Intel Xeon).", "r²SCAN+rVV10 relaxation of the stack in our DFT code, 16 runs (186 atoms): 72 to 226 s each on 16 vCPUs (AMD EPYC, Intel Xeon)."]}